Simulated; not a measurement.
{"formula": "CdSe", "space_group": "P6_3mc", "property": "a dopant's or impurity's charge states, levels and formation energy", "of": {"defect": "O on Se's site"}, "series": ["Guests on Se's site in CdSe (P6_3mc)", "O on Se's site in different crystals"], "results": {"r²SCAN+rVV10": {"method": {"name": "r²SCAN+rVV10 supercell at one k-point, searched from several starting structures in PBEsol, corrected for its size, and set against HSE06's band edges, with the energies of the states that are stable or nearly so from a larger supercell of 96 atoms at four k-points", "program": "VASP 6.6.1 for the supercells and the alignment of the band edges, and our DFT code for the host's permittivities, gap in HSE06 and competing phases, with our own scripts for the search, the relaxations and the size correction", "known_error": "As it's run here, against 16 measured levels of s and p elements on a site (12 in Si or Ge), this method was 0.09 eV off on average, or 7% of the gap (34% at worst), where guessing mid-gap is 31% off. That passed our mark. It gave no value for 2 more. The tests of the method as it's run here weren't blind: the calculation, and our rules for which values count, were refined after results on those cases had been seen, though nothing was fitted to them. Formation energies were checked only for 8 interstitial 3d metals in Si, and were 0.43 eV (16%) from measured ones on average, and mostly too low.", "formation_energies": "They are VASP's, all raised by 0.14 eV, which is our DFT code's difference from it on single points at a charge of 0, each with its own elements. That is because VASP's PAW files here are lighter."}, "values": {"host_band_gap_in_HSE06_eV": 1.58, "stable_charges": [0], "transition_levels": [], "formation_energy_with_fermi_level_at_valence_band_top_eV": {"0": 0.79}, "formation_energy_with_fermi_level_in_mid_gap_eV": 0.79, "growth_for_these_energies": {"favours_the_defect": "most", "chemical_potentials_from_elements_at_0_K_eV": {"O": -2.63, "Se": -1.45}, "in_equilibrium_with": ["solid CdO from the Materials Project"]}}, "bader_charges": {"method": "Bader's partition of r²SCAN+rVV10's density in our DFT code, on VASP's structures and spins, in units of e. They are usually much smaller than formal charges.", "by_the_cell's_charge": {"0": {"guest": -1.2, "atom_that_it_replaces": -0.82, "nearest_neighbours": [{"element": "Cd", "count": 4, "mean_charge": 0.93, "in_the_perfect_crystal": 0.82}]}}}, "second_code": {"method": "Our DFT code repeated the stable states in r²SCAN+rVV10 as single points on VASP's structures and spins, with its own PAW files and its own energies of the elements. It then searched each for a lower electronic state, with the spin free and the atoms held. The structures, the band edges, any change in a larger supercell and any hydrogen-like estimate are taken from the first calculation, so those aren't checked.", "formation_energy_from_the_elements_in_mid_gap": {"VASP_eV": -0.53, "dft_eV": -0.39, "difference_as_percent": 25.8}, "search_by_charge": {"0": "It found no state more than 0.05 eV lower."}}}, "HSE06": {"method": {"name": "HSE06 supercell at one k-point, with the atoms relaxed from where r²SCAN+rVV10 left them after a search in PBEsol, and corrected for its size, with r²SCAN+rVV10's changes of energy in a larger supercell of 96 atoms at four k-points", "program": "Our DFT code, after the semilocal runs in VASP 6.6.1, with our own scripts for the search, the relaxations and the size correction", "known_error": "As it's run here, against 18 measured levels of s and p elements on a site (13 in Si or Ge), this method was 0.08 eV off on average, or 9% of the gap (36% at worst), and mostly too high, where guessing mid-gap is 32% off. That passed our mark. The tests of the method as it's run here weren't blind: the calculation, and our rules for which values count, were refined after results on those cases had been seen, though nothing was fitted to them."}, "values": {"host_band_gap_eV": 1.58, "stable_charges": [0], "transition_levels": []}}, "DD-RSH-CAM": {"method": {"name": "DD-RSH-CAM supercell at one k-point, with the atoms relaxed from where r²SCAN+rVV10 left them after a search in PBEsol, and corrected for its size, with r²SCAN+rVV10's changes of energy in a larger supercell of 96 atoms at four k-points", "program": "Our DFT code, after the semilocal runs in VASP 6.6.1, with our own scripts for the search, the relaxations and the size correction", "known_error": "As it's run here, against 16 measured levels of s and p elements on a site (13 in Si or Ge), this method was 0.10 eV off on average, or 10% of the gap (42% at worst), and mostly too high, where guessing mid-gap is 31% off. That passed our mark. It gave no value for 2 more. The tests of the method as it's run here weren't blind: the calculation, and our rules for which values count, were refined after results on those cases had been seen, though nothing was fitted to them."}, "values": {"host_band_gap_eV": 2.1, "stable_charges": [0], "transition_levels": []}}}, "agreement": "The functionals r²SCAN+rVV10, HSE06 and DD-RSH-CAM agree that this defect stays neutral, with no donor or acceptor level. These results aren't independent: the hybrids start from r²SCAN+rVV10's structures and spins, or from each other's, and try no other charge, and r²SCAN+rVV10 takes HSE06's band edges.", "formation_energy_from_the_elements_in_mid_gap": {"about": "The guest comes from its element at 0 K, and any atom that it replaces returns to its own, so no compound limits their chemical potentials. The Fermi level is in the middle of HSE06's gap, and each method has its own lowest charge there. The elements have r²SCAN's structures and magnetic orders in each method, but for weak moments and moves worth under 0.05 eV, and any change that r²SCAN found in a larger supercell is added in each. Unless it's noted otherwise, the r²SCAN and rev-vdW-DF2 values are VASP's, shifted by our DFT code's difference from it on single points in r²SCAN. The HSE06 value comes from the same code and supercells as its levels, with no dispersion forces. The rev-vdW-DF2 value comes from single points in VASP on r²SCAN's structures and spins, at each charge within 0.5 eV of the lowest in r²SCAN. HSE06's and rev-vdW-DF2's formation energies haven't been checked against measurements.", "r²SCAN+rVV10": {"program": "VASP, shifted towards our DFT code", "charge": 0, "energy_eV": -0.39}, "HSE06": {"program": "our DFT code", "charge": 0, "energy_eV": -0.08, "by_charge_with_fermi_level_at_valence_band_top_eV": {"0": -0.08}}, "rev-vdW-DF2": {"program": "VASP, shifted towards our DFT code", "charge": 0, "energy_eV": -0.72}, "agreement": {"on_the_sign": "too near zero to tell", "spread_eV": 0.64, "spread_as_percent_of_the_mean_size": 161}}, "explaining_quantities": {"about": "These are for the first supercell, and the charges that came out stable, except those whose energy is only an estimate. Each functional relaxes from the last one's structure, and stops once it's predicted to gain under 8 meV more (16 in r²SCAN, after its first step), so distances may be a few hundredths of an Å off its own minimum, or still the last one's. One k-point can split bonds that should be equal, by as much as 6% for a soft centre in a narrow gap, and so a splitting of that size doesn't show a real distortion. A guest's move off its site may be false too. Orbitals are Kohn–Sham ones at the supercell's one k-point, which misses the band edges, and count from that functional's own valence-band top with no correction for the cell's charge, so they aren't transition levels. The nearest atoms needn't all be bonded.", "host_band_edges_on_r²SCAN+rVV10's_structure_with_the_mean_potentials_aligned": {"r²SCAN+rVV10": {"valence_band_top_eV": 0.0, "conduction_band_bottom_eV": 1.08}, "HSE06": {"valence_band_top_eV": -0.29, "conduction_band_bottom_eV": 1.3}}, "host_static_permittivity_in_r²SCAN_principal_values": [9.4, 9.4, 9.9], "r²SCAN+rVV10": {"moments_and_shares": "within VASP's atomic spheres", "nearest_atoms_of_the_replaced_atom_Å": {"Cd": [2.64, 2.64, 2.65, 2.65]}, "by_charge": {"0": {"no_atom_moved_in_this_functional": true, "nearest_atoms_Å": {"Cd": [2.26, 2.27, 2.27, 2.27]}, "guest_off_its_site_Å": 0.01, "largest_move_of_a_host_atom_Å": 0.39, "the_cell's_moment_μB": 0, "highest_filled_orbital": {"eV": -0.2, "percent_on_the_guest": 1}, "lowest_empty_orbital": {"eV": 1.81, "percent_on_the_guest": 4}}}}, "HSE06": {"moments_and_shares": "Hirshfeld's and Voronoi's, in our DFT code", "nearest_atoms_of_the_replaced_atom_Å": {"Cd": [2.64, 2.64, 2.65, 2.65]}, "by_charge": {"0": {"no_atom_moved_in_this_functional": true, "nearest_atoms_Å": {"Cd": [2.26, 2.27, 2.27, 2.27]}, "guest_off_its_site_Å": 0.01, "largest_move_of_a_host_atom_Å": 0.39, "the_cell's_moment_μB": 0, "highest_filled_orbital": {"eV": -0.22, "percent_on_the_guest": 1}, "lowest_empty_orbital": {"eV": 2.35, "percent_on_the_guest": 6}}}}, "DD-RSH-CAM": {"moments_and_shares": "Hirshfeld's and Voronoi's, in our DFT code", "nearest_atoms_of_the_replaced_atom_Å": {"Cd": [2.64, 2.64, 2.65, 2.65]}, "by_charge": {"0": {"nearest_atoms_Å": {"Cd": [2.25, 2.25, 2.25, 2.26]}, "guest_off_its_site_Å": 0.01, "largest_move_of_a_host_atom_Å": 0.4, "the_cell's_moment_μB": 0, "highest_filled_orbital": {"eV": -0.22, "percent_on_the_guest": 0}, "lowest_empty_orbital": {"eV": 2.85, "percent_on_the_guest": 7}}}}}, "structure": {"host": {"relaxed_in": "r²SCAN+rVV10", "relaxed_by": "our DFT code", "cell": {"a": 4.316, "c": 7.043}, "sites": [["Cd", "2b", "1/3", "2/3", 0], ["Se", "2b", "1/3", "2/3", 0.3757]], "starting_structure": "a measured one from the Crystallography Open Database"}, "defect_in_r²SCAN+rVV10": {"supercell_vectors_Å": [[8.633, 0.0, -7.043], [-4.316, 7.476, -7.043], [4.316, 7.476, 7.043]], "the_16_nearest_atoms_from_the_guest_by_charge_Å": {"0": [["Cd", -1.85, -1.07, 0.74], ["Cd", -0.03, -0.03, -2.27], ["Cd", -0.01, 2.14, 0.74], ["Cd", 1.86, -1.08, 0.74], ["Se", -0.04, 2.4, 3.42], ["Se", -0.04, 2.4, -3.43], ["Se", 2.07, -1.25, 3.42], ["Se", 2.06, -1.24, -3.43], ["Se", 4.21, 0.0, -0.03], ["Se", -2.12, -3.64, -0.03], ["Se", -2.1, 3.65, -0.03], ["Se", 2.1, 3.66, 0.04], ["Se", -2.13, -1.24, -3.43], ["Se", -4.23, -0.02, 0.04], ["Se", -2.15, -1.24, 3.42], ["Se", 2.13, -3.66, 0.04]]}}}, "notes": {"on all the methods": ["Charges from +2 to −2 were calculated, in a supercell of 48 atoms whose images lie 11.1 Å apart. There, at one mean-value k-point, away from Γ, VASP relaxed 26 defect structures with PBEsol, and then, with r²SCAN+rVV10, the best at each charge that the defect held. A relaxation stops, often at its first step in the second functional, once it is predicted to gain under 4 meV more in the first or 8 meV in the second (16 after its first step), and that gain is counted. One that runs out of steps may have up to 50 meV left. The size correction (after Kumagai and Oba) uses a static permittivity of 9.4 to 10.0 by axis. Of the structures in PBEsol, 4 began from random distortions, at a charge of 0. Where PBEsol left other forms near the best there, the lowest few were relaxed in r²SCAN+rVV10 too. Last, one in PBEsol began from the best structure of a nearby charge. That stage found no clearly lower state that is counted.", "An electron that might trap itself beside it wasn't sought.", "Only the nearest neighbours are listed, so longer bonds may be left out.", "Every value leaves out spin–orbit coupling, which in r²SCAN+rVV10 narrows the host's gap by 0.12 eV (11%).", "The host was relaxed with its symmetry kept. On a coarser k-mesh that both codes took, VASP's gap with the supercell's PAW files differs from our DFT code's in HSE06 by −0.005 eV (−0.3%), and in DD-RSH-CAM by +0.011 eV (+0.5%).", "DD-RSH-CAM's share of exact exchange comes from the electronic permittivity in r²SCAN, and wasn't made self-consistent. Fitted to the screening in the random-phase approximation on r²SCAN's bands, its inverse range is 1.19 Å⁻¹.", "The search can still miss a lower structure. In 91 settled defects of a random sample, twelve further random starting structures at each charge that they held lowered the least energy at some Fermi level by over 0.1 eV in 11, in r²SCAN's first supercell. The median of those falls was 0.4 eV (17% of the gap), and the largest 1.9 eV. Counting unstable charges too, 27 of 424 states fell by over 0.1 eV. This record's values include no such further random structures.", "To scale any error here, 0.1 eV is 6.3% of this crystal's gap in HSE06. The tests and other runs of ours that the methods' notes cite mostly used earlier builds of the programs."], "on r²SCAN+rVV10": ["Aligned by the mean electrostatic potential, HSE06's valence-band top lies 0.29 eV below r²SCAN+rVV10's, and its conduction-band bottom 0.22 eV above r²SCAN+rVV10's, whose gap is 1.08 eV with the supercell's settings. Unless it is said below, a deep level stays put while those edges move, so its depth changes by that edge's shift.", "With r²SCAN+rVV10, VASP also relaxed the states that are stable or nearly so in a larger supercell, of 96 atoms whose images lie 14.1 Å apart, and corrected them likewise. That changed their energies by −0.06 eV at 0. In that cell they and the perfect crystal were last relaxed with four k-points in place of one, which by itself changed their energies by up to 0.01 eV. The results include those changes, while the structures are the first cell's. Any other charge takes the change of the nearest one that was repeated. Counting from the valence-band top, the first cell alone gave no level in the gap.", "The defect is neutral at every Fermi level, with no level in the gap.", "At a charge of 0, it has 4 Cd at 2.27 Å, where Se had 4 Cd at 2.64 Å.", "With the Fermi level at the valence-band top, the formation energy is 2.00 eV at a charge of +2 and 3.24 eV at +1. By these runs those charges are never stable, and in a larger cell the defect may not keep them.", "O₂ is taken as no richer than at 1000 K and 1 bar, and all else is at 0 K.", "The chemical potentials rest on energies at 0 K in r²SCAN+rVV10, by our DFT code, of the elements, the host and any competing phases, each relaxed within its symmetry and searched for lower magnetic states in small cells. Those phases were picked from lists of known and predicted crystals by earlier calculations and learned potentials' estimates, so one may have been missed. Unmeasured cells that seem to be only the host with a little of the guest weren't counted.", "The formation energy depends only on the difference between the two chemical potentials, and other pairs may give the same."], "on HSE06": ["Our DFT code then relaxed the perfect cell and three of the defect's structures in HSE06, on the same lattice but without dispersion forces. The perfect cell's atoms hardly moved. The valence-band top and the gap of 1.58 eV are HSE06's by our DFT code for the crystal's own cell, whose atoms were relaxed likewise, but on a k-mesh and with its symmetry kept. That hardly changed the gap.", "At each structure's end our DFT code searched for a lower electronic state, with the net spin free. The atoms were held in that search, so it can miss a state that is lower only once they have moved. For the states that count it found none more than 0.03 eV lower.", "With r²SCAN+rVV10, VASP also relaxed the states that are stable or nearly so in a larger supercell, of 96 atoms whose images lie 14.1 Å apart, and corrected them likewise. That changed their energies by −0.06 eV at 0. In that cell they and the perfect crystal were last relaxed with four k-points in place of one, which by itself changed their energies by up to 0.01 eV. HSE06 wasn't run in that cell, and its energies at those charges are given the same changes. Any other charge takes the change of the nearest one that was repeated.", "The defect is neutral at every Fermi level, with no level found in the gap. No positive state was found to be stable in the gap (though the crossing (+2/0) lies only 0.35 eV inside the valence band). No negative state was found to be stable in the gap.", "Counting from the valence-band top, the study from r²SCAN+rVV10's energies, in the same gap, has no level in the gap.", "At a charge of 0, it has 4 Cd at 2.27 Å, where Se had 4 Cd at 2.64 Å.", "At a charge of +2 it can rearrange, but the best such structure that was found misses being stable by 0.70 eV where it comes nearest: it has 1 Se at 1.82 Å and 2 Cd at 2.30 Å, where Se had 4 Cd at 2.64 Å (of which 2 Cd are now 3.14 to 4.66 Å away), and lies 1.4 Å off the site, and one Se atom has moved 1.5 Å towards the defect's site.", "The defect's own relaxation in HSE06 gained 0.01 eV at +2, 0.01 eV at +1 and 0.00 eV at 0."], "on DD-RSH-CAM": ["Our DFT code then relaxed the perfect cell and three of the defect's structures in DD-RSH-CAM, on the same lattice but without dispersion forces. The perfect cell's atoms hardly moved. The valence-band top and the gap of 2.10 eV are DD-RSH-CAM's by our DFT code for the crystal's own cell, whose atoms were relaxed likewise, but on a k-mesh and with its symmetry kept. That hardly changed the gap. DD-RSH-CAM's share of exact exchange falls from 100% at short range to 16% at long range, which is the inverse of the crystal's electronic permittivity, and is half way between at 0.4 Å.", "At each structure's end our DFT code searched for a lower electronic state, with the net spin free. The atoms were held in that search, so it can miss a state that is lower only once they have moved. For the states that count it found none more than 0.03 eV lower.", "With r²SCAN+rVV10, VASP also relaxed the states that are stable or nearly so in a larger supercell, of 96 atoms whose images lie 14.1 Å apart, and corrected them likewise. That changed their energies by −0.06 eV at 0. In that cell they and the perfect crystal were last relaxed with four k-points in place of one, which by itself changed their energies by up to 0.01 eV. DD-RSH-CAM wasn't run in that cell, and its energies at those charges are given the same changes. Any other charge takes the change of the nearest one that was repeated.", "The defect is neutral at every Fermi level, with no level found in the gap. No positive state was found to be stable in the gap (though the crossing (+2/0) lies only 0.09 eV inside the valence band). No negative state was found to be stable in the gap.", "Counting from the valence-band top, the study from r²SCAN+rVV10's energies, in HSE06's gap of 1.6 eV, has no level in the gap.", "At a charge of 0, it has 4 Cd at 2.25 Å, where Se had 4 Cd at 2.64 Å.", "At a charge of +2 it can rearrange, but the best such structure that was found misses being stable by 0.18 eV where it comes nearest: it has 1 Se at 1.79 Å and 2 Cd at 2.28 Å, where Se had 4 Cd at 2.64 Å (of which 2 Cd are now 3.14 to 4.65 Å away), and lies 1.4 Å off the site, and one Se atom has moved 1.5 Å towards the defect's site.", "The defect's own relaxation in DD-RSH-CAM gained 0.04 eV at +2, 0.11 eV at +1 and 0.02 eV at 0."]}, "run_times": ["HSE06 single point, with a search for lower states, in our DFT code (48 atoms): 543 s on 8 vCPUs (Intel Xeon).", "HSE06 relaxation, with a search for lower states, in our DFT code, 4 runs (48 atoms): 592 to 1,523 s each on 8 vCPUs (AMD EPYC, Intel Xeon).", "HSE06 band edges of the host in our DFT code (4 atoms): 84 s on 16 vCPUs (Intel Xeon).", "HSE06 relaxation of the host's own cell in our DFT code (4 atoms): 55 s on 8 vCPUs (Intel Xeon).", "DD-RSH-CAM single point, with a search for lower states, in our DFT code (48 atoms): 943 s on 8 vCPUs (Intel Xeon).", "DD-RSH-CAM relaxation, with a search for lower states, in our DFT code, 5 runs (48 atoms): 626 to 2,357 s each on 8 vCPUs (AMD EPYC, Intel Xeon).", "DD-RSH-CAM band edges of the host in our DFT code (4 atoms): 29 s on 16 vCPUs (Intel Xeon).", "DD-RSH-CAM relaxation of the host's own cell in our DFT code (4 atoms): 51 s on 8 vCPUs (Intel Xeon).", "HSE06 single point of a reference in our DFT code, 2 runs (2 to 3 atoms): 10 to 26 s each on 8 vCPUs (AMD EPYC).", "r²SCAN+rVV10 single point, with a search for lower states, in our DFT code, 2 runs (48 atoms): 55 to 93 s each on 8 vCPUs (AMD EPYC).", "r²SCAN+rVV10 single point of a reference in our DFT code, 2 runs (2 to 3 atoms): 4 to 19 s each on 8 vCPUs (AMD EPYC)."]}